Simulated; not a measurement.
{"formula": "Sr3Au3In8", "space_group": "Immm", "property": "optical response and colour of a metal", "method": {"name": "r²SCAN", "program": "dft", "known_error": "In our tests on 21 metals, its reflectance near 633 nm missed the measured one by 4 percentage points in the median, but by 19 to 28 in copper, TiN and AuAl₂, and in an earlier test by 38 in VN."}, "notes": ["The spectrum is that of independent particles, without local fields or spin–orbit coupling. The free electrons' damping isn't calculated, but taken as 0.1 eV. The transitions between bands are smeared by 0.1 eV, and their lifetimes, which would smooth peaks and dips, are left out.", "A reflectance is a flat surface's at normal incidence, and the colour is that of its mirror reflection in daylight. They and ε are means over polarisations. The film is free-standing and has that mean ε, and the sunlight is AM1.5G. The sphere is far smaller than the wavelength, and a value for a range is a mean over photon energy. The dip is the lowest clear local minimum from 390 to 750 nm, and its place is only rough.", "r²SCAN puts the filled d bands of Au too high, so any transitions from them begin too low, in a true metal by some tenths of an eV.", "The lowest plasmon is taken as the first energy at which ε₁ rises through zero with an ε₂ under 2, or under 5 if that zero is sharp. The strongest peak of energy loss can lie far higher. Over 8 eV ε₁ often grazes zero, so the plasmon can be many eV wide, and another zero could have counted. Its energy hasn't been tested against measurement."], "structure": {"cell": {"a": 4.759, "b": 11.383, "c": 13.553}, "sites": [["Sr", "2a", 0, 0, 0], ["Sr", "4i", 0, 0, 0.3344], ["Au", "2d", 0.5, 0, 0.5], ["Au", "4h", 0, 0.2435, 0.5], ["In", "8l", 0, 0.2851, 0.1191], ["In", "8l", 0, 0.3713, 0.3263]], "relaxed_in": "r²SCAN", "starting_structure": "a calculated one from the Alexandria database"}, "values": {"unscreened_plasma_energy_of_free_electrons_eV": 3.67, "least_unscreened_plasma_energy_over_polarisations_eV": 3.34, "polarisation_of_plasmon_and_onset": "along a", "lowest_plasmon_eV": 10.89, "interband_onset_eV": null, "reflectance_percent": {"450 nm": 66, "550 nm": 62, "633 nm": 61, "650 nm": 62}, "permittivity_at_633_nm": {"ε1": -4.1, "ε2": 26}, "dip_in_reflectance": {"wavelength_nm": 620, "reflectance_percent": 61}, "interband_ε2": {"0.5 eV": 49, "0.75 eV": 52, "1 eV": 44, "1.25 eV": 34, "1.5 eV": 25, "2 eV": 26, "3 eV": 11, "5 eV": 4.0}, "plasmonic_quality_−ε1/ε2_at_633_nm": 0.16, "colour_CIELAB": {"L*": 83, "a*": 0, "b*": -3, "C*": 3}, "sunlight_absorbed_by_an_opaque_piece_percent": 36, "daylight_through_a_10_nm_film_percent": 17, "width_of_hyperbolic_range_eV": 0.0, "absorption_of_a_small_sphere_in_water_um2_per_um3": {"400 to 700 nm": 13, "700 to 1350 nm": 4.2}, "mean_interband_ε2_from_800_to_2500_nm": 41}, "ground_state": {"method": "r²SCAN", "program": "dft", "energy_above_hull_meV_per_atom": 60, "magnetic_order": "none"}, "notes_on_the_results": {"notes": ["The free electrons' plasma energy is 3.67 eV (3.9 along a, 3.7 along b and 3.3 along c). The plasmon is given for light polarised along a, where the crystal conducts best. That polarisation's ε₁ first rises through zero at 0.97 eV, but with an ε₂ of 19 that is too damped to count as a plasmon. The lowest zero that is sharp, or has little loss, is the plasmon at 10.89 eV.", "For light polarised along a, the ε₂ of the transitions between bands is already over 1 at 0.3 eV, the lowest energy that is looked at, so no onset is given. A clear window, in which it stays under 1 just above the plasmon, is looked for only where the plasmon lies under 5 eV.", "At 633 nm, by axis, ε is 3.0 + 31i along a, −6.1 + 16i along b and −9.1 + 32i along c. Depending on the polarisation, it reflects 59% along a, 59% along b and 66% along c, a contrast of 8 points by the unrounded values.", "The absorption of a small sphere of it in water has no strong, clear peak between 0.5 and 5 eV, but rises to 134 μm² per μm³ by 5 eV. The sphere's plasmon needs ε₁ near −3.5 and a small ε₂.", "From 0.51 eV to 2.13 eV, ε₁ is negative for one polarisation and positive for another. But to count as hyperbolic it has to be larger in size than ε₂ in both, and no such range is 0.05 eV wide. Within that stretch it comes nearest at 1.60 eV, where ε is 16 + 22i along a, −14 + 17i along b and −6.3 + 34i along c.", "The remaining notes are on the crystal's structure and ground state.", "Another structure of this formula, one from Alexandria in space group C2/m, lies 7 meV per atom below the crystal."]}, "run_times": {"this_property": ["r²SCAN single point with independent-particle optics (14 atoms, 160 k-points, 80-point k-mesh for the optics, 214 bands, k·p interpolation between the k-points): 3.3 min on 4 vCPUs (Intel Xeon)."]}}